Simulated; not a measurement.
{"material": "amorphous In₈₅W₁₅ oxide", "family": "amorphous oxide semiconductors", "design": {"base": "In", "second": "W", "second_percent": 15, "third": null, "third_percent": 0, "fourth": null, "fourth_percent": 0}, "nominal_atomic_percent": {"In": 31.19, "O": 63.3, "W": 5.5}, "method": "The learned potential PET-MAD-S 1.6 cooled 6 melts of about 103 atoms (starting temperature 3100 to 3500 K) at 69 to 230 K/ps, with its pressure corrected to DFT's, to 45% of their starting temperature, and then to 300 K in a few ps. r²SCAN+rVV10 then relaxed each glass's atoms and volume at 0 K. Springs kept the hot anions from pairing. So fast a quench leaves more disorder than a real glass has, and the composition may really crystallise or unmix. VASP then calculated the cells in r²SCAN+rVV10 at one k-point, without spin. A cell counts as relaxed if no force is over 0.15 eV/Å. A learned potential proposes how the ions follow a strain or a field, and directions in which it slides are pinned. That can leave one cell's modulus a fifth too high. The moduli are Voigt's averages, an upper bound. Neighbours are counted within 1.32 times the cation's usual distance to its three nearest anions, and their means are over the cations. The mean bond length averages each kind of bond's median. The formation energy is from the elements' crystals and molecules, whose runs had their own cutoff and k-meshes, with no correction. The electrons' responses are plain r²SCAN's. ε∞ is from our DFT code, by perturbation theory on a 3×3×3 mesh, with the cells as VASP had relaxed them. The ions' part of κ is VASP's, with Born charges from a finite field at one k-point. The spectrum is VASP's, of independent electrons on a 3×3×3 mesh, with the empty bands raised by HSE06's shift. Tauc's line is fitted where α is 30,000 to 200,000 per cm, and no gap is given where it ends well below the cells' lowest transitions. The index is at 633 nm, from our DFT code's ε∞, with that spectrum's dispersion.", "check_against_measurements": {"summary": "Against measurements on dense films and bulk glasses of oxides and oxynitrides, this method's mean error, and its root-mean-square error in a change, were: density 1% low and 5% (45 cases); Young's modulus 18% low and 21% (29 cases); index 1% high and 3% (34 cases); dielectric constant κ 3% low and 37% (76 cases); Tauc gap 13% low and 23% (31 cases, and 1 with no value). Over amorphous materials of all sorts, they were 1% high and 2% for 50 bond lengths, and 1% high and 13% for 53 coordination numbers. No formation energy or thermal conductivity was compared. Those cases had ε∞ from VASP's finite field at one k-point, so the index and κ with our DFT code's ε∞ haven't been compared with measurements.", "properties": {"density": {"bar": "met", "least_change_taken_as_resolved": "12%"}, "Young's modulus": {"bar": "missed, with an error in a change of 21% (23% among films), against a bar of 11% and 64% for predicting no change", "least_change_taken_as_resolved": "26%"}, "refractive index": {"bar": "missed, with an error in a change of 4.1% among films, against a bar of 3.5% and 19% for predicting no change", "least_change_taken_as_resolved": "7%"}, "dielectric constant κ": {"bar": "missed, with an error in a change of 37% (45% among films), against a bar of 15% and 90% for predicting no change", "least_change_taken_as_resolved": "57%"}, "mean bond length": {"bar": "missed, with an error in a change of 2.7% among films, against a bar of 2% and 22% for predicting no change", "least_change_taken_as_resolved": "4%"}, "mean coordination number": {"bar": "missed, with an error in a change of 13% (15% among films), against a bar of 10% and 69% for predicting no change", "least_change_taken_as_resolved": "17%"}}}, "density_g_per_cm3": {"mean": 7.008, "standard_error": 0.04, "cells": 6}, "youngs_modulus_gpa": {"mean": 101.361, "standard_error": 4.832, "cells": 6}, "refractive_index": {"mean": 2.163, "standard_error": 0.006, "cells": 4}, "static_dielectric_constant": {"mean": 17.956, "standard_error": 0.421, "cells": 4}, "tauc_gap_ev": {"mean": 3.033, "standard_error": 0.027, "cells": 4}, "mean_coordination": {"mean": 5.673, "standard_error": 0.055, "cells": 6}, "mean_bond_length_angstrom": {"mean": 2.122, "standard_error": 0.003, "cells": 6}, "formation_energy_ev_per_atom": {"mean": -1.894, "standard_error": 0.009, "cells": 6}, "reuss_lower_bound_on_youngs_modulus_gpa": 91.454, "neighbours": {"In": {"O": {"number": 5.724, "median_distance_angstrom": 2.161}}, "O": {"In": {"number": 2.818, "median_distance_angstrom": 2.161}, "W": {"number": 0.469, "median_distance_angstrom": 1.884}}, "W": {"O": {"number": 5.382, "median_distance_angstrom": 1.884}}}, "spectrum": {"note": "Near and below the gap it includes the defect states that so fast a quench leaves.", "photon_energy_ev": [2.0, 2.5, 3.0, 3.5, 4.0, 4.5, 5.0, 5.5, 6.0], "epsilon_2": [0.0, 0.006, 0.036, 0.298, 0.803, 1.598, 2.53, 3.271, 3.509]}, "notes_on_the_results": {"remarks": ["1 of the 6 melts showed Bragg peaks at first, and ended amorphous only when cooled again, faster.", "HSE06's highest filled and lowest empty levels at Γ, which may be a defect's, lie 2.80, 2.78, 2.82, 2.51 eV apart in the cells. It puts the six levels on each side of the gap 1.06 eV further apart, on average, than r²SCAN does.", "Tauc's line is fitted to the cells' mean r²SCAN spectrum of independent electrons, raised by that much, where α is 30,000 to 200,000 cm⁻¹. α first reaches 10,000 cm⁻¹ at 3.30 eV and 100,000 cm⁻¹ at 4.25 eV.", "The cells' own indices are 2.150, 2.159, 2.163, 2.178, and those cells' mean density is 7.011 g/cm³."]}, "run_times": ["melt and quench on the learned potential PET-MAD-S 1.6 (100 atoms): 3,240 s on 16 vCPUs (Intel Xeon).", "r²SCAN response to a field in our DFT code, 4 runs (100 to 104 atoms): 34 to 41 s each on one H100."]}